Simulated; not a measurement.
{"formula": "Ho2Zn(SO4)2(TeO3)2", "space_group": "P-1", "property": "surface energy and band edges", "of": {"face": "(0 1 1)", "termination": "O, with half a plane of S2O2 at 1.27 Å, O at 1.67 Å, O at 2.34 Å and Ho at 3.07 Å beneath it as cut"}, "method": {"name": "r²SCAN on a slab, with HSE06 for the band edges that are marked so", "program": "our DFT code", "known_error": "In our tests on ten faces, ionisation energies were on average 0.4 eV off in HSE06 and 0.8 in r²SCAN, and up to 1.1 and 1.7 too low (MgO), and seven faces' affinities 0.3 and 0.4 eV off on average, and up to 0.9 and 1.2; the surface energy is untested."}, "notes": ["The band edges are the crystal's own, and leave out the face's states in the gap.", "The cut isn't flat, but goes round some atoms.", "The cut breaks 4.6 Ho–O (2.40 Å) and 4.6 Zn–O (2.11 Å) bonds per nm², for the two new faces together.", "The band edges leave out the 4f levels of Ho, which may really lie in the gap and set the ionisation energy or the affinity.", "The slab is bare and stoichiometric. A learned potential (PET-OMat) chose its cut and starting positions, from which r²SCAN relaxed it, with its middle held. A reconstruction may have been missed.", "The values leave out spin–orbit coupling.", "The remaining notes are on the crystal's structure and ground state.", "Ho is calculated as trivalent, with its 4f electrons held in the core, so their moment and levels are left out. Its PAW file is pslibrary's, regenerated with an added f projector that was set by agreement with VASP.", "The gap in r²SCAN is usually too narrow, but the 4f levels that are left out, above all Pr's and Tb's, can really lie inside a wide gap, and make the real one narrower still.", "The ground state's values with spin–orbit coupling are our DFT code's without it, plus the changes that VASP finds in r²SCAN, since our DFT code can't add it with our PAW files that hold 4f electrons in the core."], "values": {"surface_energy_J_per_m2": 0.6, "ionisation_energy_eV": 9.54, "electron_affinity_eV": 4.96, "ionisation_energy_hse06_eV": 10.53, "electron_affinity_hse06_eV": 4.71, "gap_at_face_eV": 3.76, "filled_surface_states_above_valence_top_eV": 0.82, "tensile_surface_stress_averaged_over_directions_N_per_m": 0.7, "outer_atoms_move_out_from_slab_middle_A": {"O": -0.11}}, "structure": {"cell": {"a": 5.232, "b": 7.776, "c": 8.055, "alpha": 64.27, "beta": 73.24, "gamma": 85.44}, "sites": [["Ho", "2i", 0.0775, 0.2518, 0.5177], ["Zn", "1a", 0, 0, 0], ["Te", "2i", 0.4847, 0.7255, 0.1625], ["S", "2i", 0.2408, 0.7538, 0.7483], ["O", "2i", 0.1092, 0.5913, 0.751], ["O", "2i", 0.1336, 0.77, 0.9304], ["O", "2i", 0.1785, 0.9249, 0.5865], ["O", "2i", 0.2479, 0.5593, 0.3958], ["O", "2i", 0.2487, 0.923, 0.1686], ["O", "2i", 0.2783, 0.1943, 0.7459], ["O", "2i", 0.4686, 0.2672, 0.2871]], "relaxed_in": "r²SCAN", "starting_structure": "a calculated one from the Materials Project", "slab": {"atoms": 63, "thickness_A": 19.6, "surface_cell": {"a": 5.23, "b": 8.42, "gamma": 101.7}}}, "ground_state": {"method": "r²SCAN", "program": "our DFT code", "energy_above_hull_meV_per_atom": 0, "magnetic_order_without_4f_moments": "none"}, "run_times": {"this_property": ["The learned potential PET-OMat, first guess at the structure, which DFT may not use (21 atoms): 10 s on 4 vCPUs (AMD EPYC).", "The learned potential PET-OMat, screening and relaxations of candidate slabs, 4 runs: from 3.8 min (at most 128 atoms, 1 face) to 12 min (at most 128 atoms, 14 faces) on 16 vCPUs, summing to 24 min.", "Our DFT code, r²SCAN relaxation in a fixed cell, 8 runs (cell with vacuum): from 31 s (42 atoms, 8 k-points, 7 steps) to 1.7 min (126 atoms, 6 k-points, 8 steps) on 16 vCPUs (AMD EPYC), summing to 6.9 min.", "Our DFT code, r²SCAN single point, 13 runs: from 11 s (42 atoms, 6 k-points, cell with vacuum) to 68 s (126 atoms, 6 k-points, cell with vacuum) on 16 vCPUs (AMD EPYC), summing to 5.5 min.", "Our DFT code, r²SCAN single point, 3 runs (21 atoms, 48 k-points): 16 to 18 s each on 4 vCPUs (AMD EPYC), summing to 51 s.", "Our DFT code, r²SCAN single point with band energies, 4 runs (cell with vacuum): from 52 s (63 atoms, 12 k-points, bands at 29 k-points) to 2.0 min (126 atoms, 6 k-points, bands at 17 k-points) on 16 vCPUs (AMD EPYC), summing to 4.8 min.", "Our DFT code, r²SCAN single point with band energies, 2 runs (21 atoms, bands at 1 k-point): 12 s (24 k-points) and 13 s (36 k-points) on 4 vCPUs (AMD EPYC).", "Our DFT code, HSE06 single point with band energies (21 atoms, 24 k-points, bands at 3 k-points): 2.2 min on 16 vCPUs (AMD EPYC).", "Our DFT code, HSE06 single point, 3 runs (42 atoms, 6 k-points, cell with vacuum): 7.3 to 13 min each on 16 vCPUs (AMD EPYC), summing to 29 min.", "Our DFT code, HSE06 single point (84 atoms, 4 k-points, cell with vacuum): 2.4 h on 32 vCPUs (AMD EPYC).", "Together these used 95 vCPU-hours.", "These runs were for 4 cuts of its faces together."]}}